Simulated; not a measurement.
{"formula": "Ba2CdB6O12", "space_group": "R-3", "property": "elastic stiffness", "method": {"name": "r²SCAN, from the stresses under strains of about 1% with the atoms relaxed, at 0 K", "program": "dft", "known_error": "In our tests of r²SCAN on semiconductors and insulators without moments, the bulk modulus was typically 6% from the measured one (167 crystals), and the shear modulus 4%, mostly too high (57)."}, "notes": ["The constants are the independent ones, in Voigt's notation, with x along a and y in the plane of a and b.", "The first three moduli are a polycrystal's, as Hill's means of Reuss's and Voigt's bounds, and they give the sound speeds and the Debye temperature. The hydrostatic bulk modulus is a single crystal's, in the limit of zero pressure. The minimum conductivity is Cahill's estimate of what vibrations alone would carry in the same solid fully disordered, at high temperature, and isn't the crystal's.", "An elastically stable crystal can still have unstable vibrations.", "The remaining notes are on the crystal's structure and ground state.", "The gap in r²SCAN is typically 20 to 30% too narrow, by our tests."], "caution": "Some of these results are doubtful; see the notes after them.", "values": {"bulk_modulus_GPa": 62.9, "shear_modulus_GPa": 26.4, "young_modulus_GPa": 69.4, "poisson_ratio": 0.32, "elastically_stable": true, "elastic_constants_GPa": {"C11": 165, "C12": 56.4, "C13": 33.5, "C33": 62.7, "C44": 12.0, "C14": -7.6, "C15": 2.3}, "density_g_per_cm3": 4.18, "hydrostatic_bulk_modulus_GPa": 54.7, "bulk_modulus_bounds_GPa": [54.7, 71.0], "shear_modulus_bounds_GPa": [19.1, 33.6], "universal_anisotropy_index": 4.1, "bulk_over_shear_modulus": 2.38, "young_moduli_along_x_y_z_GPa": [128, 128, 52.6], "linear_compressibilities_along_x_y_z_per_TPa": [2.51, 2.51, 13.3], "longitudinal_sound_speed_km_per_s": 4.84, "transverse_sound_speed_km_per_s": 2.51, "mean_sound_speed_km_per_s": 2.81, "debye_temperature_K": 364, "minimum_lattice_thermal_conductivity_W_per_m_K": 1.0}, "structure": {"cell": {"a": 7.161, "c": 17.268}, "sites": [["Ba", "6c", 0, 0, 0.2092], ["Cd", "3a", 0, 0, 0], ["B", "18f", 0.0478, 0.2187, 0.5861], ["O", "18f", 0.0008, 0.2488, 0.9141], ["O", "18f", 0.0455, 0.211, 0.4119]], "relaxed_in": "r²SCAN", "starting_structure": "a calculated one from the Materials Project"}, "ground_state": {"method": "r²SCAN", "program": "dft", "energy_above_hull_meV_per_atom": 0, "magnetic_order": "none"}, "notes_on_the_results": {"notes": ["The crystal is so anisotropic that its polycrystal's shear modulus, and what follows from that, is only a rough guide."]}, "run_times": {"this_property": ["r²SCAN relaxation in a fixed cell for the elastic constants, 5 runs (21 atoms, 4×4×4 k-mesh): from 7 s (3 steps) to 19 s (6 steps) on 16 vCPUs (AMD EPYC), summing to 74 s."]}}